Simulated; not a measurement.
{"formula": "Ta4CuP", "space_group": "P4/mcc", "property": "optical response and colour of a metal", "method": {"name": "r²SCAN", "program": "dft", "known_error": "In our tests on 21 metals, its reflectance near 633 nm missed the measured one by 4 percentage points in the median, but by 19 to 28 in copper, TiN and AuAl₂, and in an earlier test by 38 in VN."}, "notes": ["The spectrum is that of independent particles, without local fields or spin–orbit coupling. The free electrons' damping isn't calculated, but taken as 0.1 eV. The transitions between bands are smeared by 0.1 eV, and their lifetimes, which would smooth peaks and dips, are left out.", "A reflectance is a flat surface's at normal incidence, and the colour is that of its mirror reflection in daylight. They and ε are means over polarisations. The film is free-standing and has that mean ε, and the sunlight is AM1.5G. The sphere is far smaller than the wavelength, and a value for a range is a mean over photon energy. The dip is the lowest clear local minimum from 390 to 750 nm, and its place is only rough.", "The lowest plasmon is taken as the first energy at which ε₁ rises through zero with an ε₂ under 2, or under 5 if that zero is sharp. The strongest peak of energy loss can lie far higher. Over 8 eV ε₁ often grazes zero, so the plasmon can be many eV wide, and another zero could have counted. Its energy hasn't been tested against measurement."], "structure": {"cell": {"a": 6.108, "c": 5.024}, "sites": [["Ta", "8m", 0.1644, 0.3415, 0], ["Cu", "2a", 0, 0, 0.25], ["P", "2c", 0.5, 0.5, 0.25]], "relaxed_in": "r²SCAN", "starting_structure": "a calculated one from the Alexandria database"}, "values": {"unscreened_plasma_energy_of_free_electrons_eV": 3.58, "least_unscreened_plasma_energy_over_polarisations_eV": 3.38, "polarisation_of_plasmon_and_onset": "along c", "lowest_plasmon_eV": 20.7, "interband_onset_eV": null, "reflectance_percent": {"450 nm": 55, "550 nm": 57, "633 nm": 54, "650 nm": 54}, "permittivity_at_633_nm": {"ε1": 8.4, "ε2": 27}, "dip_in_reflectance": {"wavelength_nm": 670, "reflectance_percent": 54}, "interband_ε2": {"0.5 eV": 65, "0.75 eV": 36, "1 eV": 32, "1.25 eV": 28, "1.5 eV": 29, "2 eV": 27, "3 eV": 18, "5 eV": 11}, "colour_CIELAB": {"L*": 80, "a*": -4, "b*": 2, "C*": 4}, "sunlight_absorbed_by_an_opaque_piece_percent": 42, "daylight_through_a_10_nm_film_percent": 15, "width_of_hyperbolic_range_eV": 0.0, "absorption_of_a_small_sphere_in_water_um2_per_um3": {"400 to 700 nm": 11, "700 to 1350 nm": 4.3}, "mean_interband_ε2_from_800_to_2500_nm": 35}, "ground_state": {"method": "r²SCAN", "program": "dft", "energy_above_hull_meV_per_atom": 69, "magnetic_order": "none"}, "notes_on_the_results": {"notes": ["The free electrons' plasma energy is 3.58 eV (3.4 across c and 3.9 along c). The plasmon is given for light polarised along c, where the crystal conducts best. That polarisation's ε₁ first rises through zero at 1.32 eV, but with an ε₂ of 26 that is too damped to count as a plasmon. The lowest zero that is sharp, or has little loss, is the plasmon at 20.70 eV.", "For light polarised along c, the ε₂ of the transitions between bands is already over 1 at 0.3 eV, the lowest energy that is looked at, so no onset is given. A clear window, in which it stays under 1 just above the plasmon, is looked for only where the plasmon lies under 5 eV.", "At 633 nm, depending on the polarisation, it reflects 56% across c and 50% along c, a contrast of 6 points.", "The absorption of a small sphere of it in water has no strong, clear peak between 0.5 and 5 eV, but rises to 46 μm² per μm³ by 5 eV. The sphere's plasmon needs ε₁ near −3.5 and a small ε₂.", "From 6.54 eV to 7.49 eV, ε₁ is negative for one polarisation and positive for another, and that is the widest of several such stretches. But to count as hyperbolic it has to be larger in size than ε₂ in both, and no such range is 0.05 eV wide. Within that stretch it comes nearest at 7.00 eV, where ε is 1.1 + 8.0i across c and −1.2 + 9.1i along c."]}, "run_times": {"this_property": ["r²SCAN single point with independent-particle optics (12 atoms, 300 k-points, 150-point k-mesh for the optics, 175 bands, k·p interpolation between the k-points): 2.8 min on 4 vCPUs (Intel Xeon)."]}}